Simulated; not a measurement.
{"formula": "BaZrF6", "space_group": "Cmme", "property": "shifts of the vibrations at Γ with pressure", "method": {"name": "harmonic modes at Γ, from force constants by perturbation theory in r²SCAN, in cells with 2% less and more volume, with the shape and atoms relaxed", "program": "The DFT code, with our own scripts for the modes and their slopes", "known_error": "In our tests on 14 insulators without moments, half of 62 measured slopes, all under 10 cm⁻¹ per GPa, were met within 0.4, and nine in ten within 1.1."}, "notes": ["A Grüneisen parameter is −d ln ν/d ln V, and a slope is that times the frequency over the bulk modulus, both at zero pressure and 0 K.", "A line whose frequency is imaginary or zero is given no shift.", "In our tests, two codes' Grüneisen parameters differed by up to 0.15 for lines above 170 cm⁻¹, and mostly by up to 0.4 for those from 90 to 150, and none under 90 was compared. For a line near 90 cm⁻¹ that pressure softens fast, they were −5.9 and −4.4.", "Polar modes are taken at their transverse frequencies.", "A negative frequency is an imaginary one.", "The remaining notes are on the crystal's structure and ground state.", "A real form can lie above another if it is made at high pressure or temperature. DFT can also misrank two forms, as r²SCAN puts rutile above anatase, and hcp Co above bcc.", "The gap of a halide in r²SCAN is typically 25 to 35% too narrow, by our tests."], "caution": "Some of these results are doubtful; see the notes after them.", "structure": {"cell": {"a": 7.626, "b": 11.514, "c": 5.464}, "sites": [["Ba", "4g", 0, 0.25, 0.4377], ["Zr", "4a", 0.25, 0, 0], ["F", "8m", 0, 0.0658, 0.1586], ["F", "16o", 0.1924, 0.1265, 0.7518]], "relaxed_in": "r²SCAN", "starting_structure": "a measured one from the Crystallography Open Database"}, "values": {"highest_mode_slope_cm-1_per_GPa": 5.0, "highest_mode_gruneisen_parameter": 0.55, "least_gruneisen_parameter_of_modes_from_50_cm-1": null, "modes": [{"frequency_cm-1": -10, "symmetry": "B3g", "allowed_in": "Raman", "gruneisen_parameter": null, "slope_cm-1_per_GPa": null, "kinetic_energy_and_motion": "F 95%"}, {"frequency_cm-1": 60, "symmetry": "B1g", "allowed_in": "Raman", "gruneisen_parameter": -18.1, "slope_cm-1_per_GPa": -18.1, "kinetic_energy_and_motion": "F 97%"}, {"frequency_cm-1": 87, "symmetry": "B3u", "allowed_in": "infrared", "gruneisen_parameter": 1.3, "slope_cm-1_per_GPa": 1.9, "kinetic_energy_and_motion": "Ba 53%, F 31%, Zr 16%"}, {"frequency_cm-1": 91, "symmetry": "Ag", "allowed_in": "Raman", "gruneisen_parameter": 0.5, "slope_cm-1_per_GPa": 0.8, "kinetic_energy_and_motion": "Ba 94%"}, {"frequency_cm-1": 95, "symmetry": "B3g", "allowed_in": "Raman", "gruneisen_parameter": 3.5, "slope_cm-1_per_GPa": 5.5, "kinetic_energy_and_motion": "Ba 91%"}, {"frequency_cm-1": 101, "symmetry": "B1u", "allowed_in": "infrared", "gruneisen_parameter": -0.1, "slope_cm-1_per_GPa": -0.1, "kinetic_energy_and_motion": "F 59%, Ba 35%"}, {"frequency_cm-1": 107, "symmetry": "B2g", "allowed_in": "Raman", "gruneisen_parameter": 1.5, "slope_cm-1_per_GPa": 2.7, "kinetic_energy_and_motion": "Ba 79%, Zr 16%"}, {"frequency_cm-1": 119, "symmetry": "B2u", "allowed_in": "infrared", "gruneisen_parameter": 4.2, "slope_cm-1_per_GPa": 8.2, "kinetic_energy_and_motion": "F 59%, Ba 37%"}, {"frequency_cm-1": 119, "symmetry": "B3u", "allowed_in": "infrared", "gruneisen_parameter": -0.5, "slope_cm-1_per_GPa": -1.0, "kinetic_energy_and_motion": "F 85%"}, {"frequency_cm-1": 125, "symmetry": "Ag", "allowed_in": "Raman", "gruneisen_parameter": null, "slope_cm-1_per_GPa": null, "kinetic_energy_and_motion": "F 95%"}, {"frequency_cm-1": 143, "symmetry": "B1u", "allowed_in": "infrared", "gruneisen_parameter": -1.6, "slope_cm-1_per_GPa": -3.8, "kinetic_energy_and_motion": "F 88%"}, {"frequency_cm-1": 150, "symmetry": "B2u", "allowed_in": "infrared", "gruneisen_parameter": 2.7, "slope_cm-1_per_GPa": 6.8, "kinetic_energy_and_motion": "F 91%"}, {"frequency_cm-1": 151, "symmetry": "B1g", "allowed_in": "Raman", "gruneisen_parameter": 0.5, "slope_cm-1_per_GPa": 1.3, "kinetic_energy_and_motion": "Zr 60%, F 40%"}, {"frequency_cm-1": 155, "symmetry": "B2g", "allowed_in": "Raman", "gruneisen_parameter": 2.9, "slope_cm-1_per_GPa": 7.4, "kinetic_energy_and_motion": "F 84%"}, {"frequency_cm-1": 172, "symmetry": "B2g", "allowed_in": "Raman", "gruneisen_parameter": 1.72, "slope_cm-1_per_GPa": 4.9, "kinetic_energy_and_motion": "F 73%, Zr 15%"}, {"frequency_cm-1": 177, "symmetry": "B1g", "allowed_in": "Raman", "gruneisen_parameter": 2.33, "slope_cm-1_per_GPa": 6.9, "kinetic_energy_and_motion": "F 93%"}, {"frequency_cm-1": 178, "symmetry": "B3u", "allowed_in": "infrared", "gruneisen_parameter": 2.87, "slope_cm-1_per_GPa": 8.5, "kinetic_energy_and_motion": "F 57%, Zr 43%; stretches Zr–F"}, {"frequency_cm-1": 193, "symmetry": "B3g", "allowed_in": "Raman", "gruneisen_parameter": null, "slope_cm-1_per_GPa": null, "kinetic_energy_and_motion": "F 96%"}, {"frequency_cm-1": 199, "symmetry": "Au", "allowed_in": "neither Raman nor infrared", "gruneisen_parameter": 0.16, "slope_cm-1_per_GPa": 0.5, "kinetic_energy_and_motion": "F 100%"}, {"frequency_cm-1": 209, "symmetry": "B1u", "allowed_in": "infrared", "gruneisen_parameter": 0.59, "slope_cm-1_per_GPa": 2.1, "kinetic_energy_and_motion": "F 72%, Zr 16%"}, {"frequency_cm-1": 215, "symmetry": "B3g", "allowed_in": "Raman", "gruneisen_parameter": 1.66, "slope_cm-1_per_GPa": 6.0, "kinetic_energy_and_motion": "F 69%, Zr 29%"}, {"frequency_cm-1": 219, "symmetry": "Au", "allowed_in": "neither Raman nor infrared", "gruneisen_parameter": 0.81, "slope_cm-1_per_GPa": 3.0, "kinetic_energy_and_motion": "F 100%"}, {"frequency_cm-1": 219, "symmetry": "B2g", "allowed_in": "Raman", "gruneisen_parameter": 2.38, "slope_cm-1_per_GPa": 8.7, "kinetic_energy_and_motion": "F 69%, Zr 25%"}, {"frequency_cm-1": 225, "symmetry": "B2u", "allowed_in": "infrared", "gruneisen_parameter": 2.57, "slope_cm-1_per_GPa": 9.7, "kinetic_energy_and_motion": "F 66%, Zr 21%"}, {"frequency_cm-1": 241, "symmetry": "Ag", "allowed_in": "Raman", "gruneisen_parameter": 1.01, "slope_cm-1_per_GPa": 4.0, "kinetic_energy_and_motion": "F 100%"}, {"frequency_cm-1": 276, "symmetry": "Ag", "allowed_in": "Raman", "gruneisen_parameter": 1.09, "slope_cm-1_per_GPa": 5.0, "kinetic_energy_and_motion": "F 100%"}, {"frequency_cm-1": 292, "symmetry": "B1u", "allowed_in": "infrared", "gruneisen_parameter": 0.48, "slope_cm-1_per_GPa": 2.3, "kinetic_energy_and_motion": "F 83%, Zr 17%"}, {"frequency_cm-1": 294, "symmetry": "B2u", "allowed_in": "infrared", "gruneisen_parameter": 0.39, "slope_cm-1_per_GPa": 1.9, "kinetic_energy_and_motion": "F 96%"}, {"frequency_cm-1": 307, "symmetry": "B3g", "allowed_in": "Raman", "gruneisen_parameter": 1.08, "slope_cm-1_per_GPa": 5.5, "kinetic_energy_and_motion": "Zr 49%, F 48%"}, {"frequency_cm-1": 334, "symmetry": "B2u", "allowed_in": "infrared", "gruneisen_parameter": 1.25, "slope_cm-1_per_GPa": 7.0, "kinetic_energy_and_motion": "F 86%"}, {"frequency_cm-1": 341, "symmetry": "Au", "allowed_in": "neither Raman nor infrared", "gruneisen_parameter": 1.56, "slope_cm-1_per_GPa": 8.8, "kinetic_energy_and_motion": "F 100%; stretches Zr–F"}, {"frequency_cm-1": 358, "symmetry": "B1g", "allowed_in": "Raman", "gruneisen_parameter": 0.25, "slope_cm-1_per_GPa": 1.5, "kinetic_energy_and_motion": "F 88%; stretches Zr–F"}, {"frequency_cm-1": 363, "symmetry": "B1u", "allowed_in": "infrared", "gruneisen_parameter": 1.41, "slope_cm-1_per_GPa": 8.5, "kinetic_energy_and_motion": "F 89%"}, {"frequency_cm-1": 376, "symmetry": "B3u", "allowed_in": "infrared", "gruneisen_parameter": 1.11, "slope_cm-1_per_GPa": 6.9, "kinetic_energy_and_motion": "F 97%; stretches Zr–F"}, {"frequency_cm-1": 379, "symmetry": "B2g", "allowed_in": "Raman", "gruneisen_parameter": 1.04, "slope_cm-1_per_GPa": 6.5, "kinetic_energy_and_motion": "F 96%; stretches Zr–F"}, {"frequency_cm-1": 425, "symmetry": "B1g", "allowed_in": "Raman", "gruneisen_parameter": 0.48, "slope_cm-1_per_GPa": 3.4, "kinetic_energy_and_motion": "F 82%, Zr 18%; stretches Zr–F"}, {"frequency_cm-1": 433, "symmetry": "B3g", "allowed_in": "Raman", "gruneisen_parameter": 0.47, "slope_cm-1_per_GPa": 3.4, "kinetic_energy_and_motion": "F 89%; stretches Zr–F"}, {"frequency_cm-1": 449, "symmetry": "B3u", "allowed_in": "infrared", "gruneisen_parameter": 0.59, "slope_cm-1_per_GPa": 4.4, "kinetic_energy_and_motion": "F 97%; stretches Zr–F"}, {"frequency_cm-1": 460, "symmetry": "B2u", "allowed_in": "infrared", "gruneisen_parameter": 0.96, "slope_cm-1_per_GPa": 7.3, "kinetic_energy_and_motion": "F 68%, Zr 31%; stretches Zr–F"}, {"frequency_cm-1": 463, "symmetry": "B1u", "allowed_in": "infrared", "gruneisen_parameter": 0.29, "slope_cm-1_per_GPa": 2.3, "kinetic_energy_and_motion": "F 77%, Zr 23%; stretches Zr–F"}, {"frequency_cm-1": 476, "symmetry": "B2g", "allowed_in": "Raman", "gruneisen_parameter": 0.92, "slope_cm-1_per_GPa": 7.3, "kinetic_energy_and_motion": "F 74%, Zr 26%; stretches Zr–F"}, {"frequency_cm-1": 484, "symmetry": "B3g", "allowed_in": "Raman", "gruneisen_parameter": 0.75, "slope_cm-1_per_GPa": 6.1, "kinetic_energy_and_motion": "F 97%; stretches Zr–F"}, {"frequency_cm-1": 484, "symmetry": "Ag", "allowed_in": "Raman", "gruneisen_parameter": 0.68, "slope_cm-1_per_GPa": 5.5, "kinetic_energy_and_motion": "F 100%"}, {"frequency_cm-1": 551, "symmetry": "Au", "allowed_in": "neither Raman nor infrared", "gruneisen_parameter": 0.59, "slope_cm-1_per_GPa": 5.5, "kinetic_energy_and_motion": "F 100%; stretches Zr–F"}, {"frequency_cm-1": 555, "symmetry": "Ag", "allowed_in": "Raman", "gruneisen_parameter": 0.55, "slope_cm-1_per_GPa": 5.0, "kinetic_energy_and_motion": "F 100%; stretches Zr–F"}], "bulk_modulus_GPa": 60, "percent_change_of_axes_for_1_percent_of_volume": {"a": 0.33, "b": -0.29, "c": 0.96}}, "ground_state": {"method": "r²SCAN", "program": "dft", "energy_above_hull_meV_per_atom": 9, "magnetic_order": "none"}, "notes_on_the_results": {"notes": ["The lines at 125 and 193 cm⁻¹ move too unevenly on the two sides to have a single slope. Squeezing and stretching give Grüneisen parameters of 3.92 and 1.33 at 125 cm⁻¹; 1.80 and 0.74 at 193 cm⁻¹. Any other figure for such a line is the mean of the two sides', and counts as no value.", "The lowest frequency is too near zero to tell whether the crystal would distort, since for such a vibration a real one under 29 cm⁻¹ can't be told from an imaginary one.", "Its harmonic spectrum, by frozen waves, leaves it unsettled whether any mode is imaginary. The lowest came out at 10i cm⁻¹ at Γ.", "The remaining notes are on the crystal's structure and ground state.", "The crystal lies 9 meV per atom above another structure of this formula, a measured one (COD 2106543) in space group P2_1/c."]}, "run_times": {"this_property": ["r²SCAN relaxation in a fixed cell, 8 runs (16 atoms, 192 k-points): from 9 s (1 step) to 17 s (5 steps) on 16 vCPUs (AMD EPYC), summing to 1.7 min.", "r²SCAN DFPT Γ-point phonons with their ground state, 3 runs (16 atoms, 48 k-points): 28 to 30 s each on 16 vCPUs (AMD EPYC), summing to 86 s.", "Together these used 51 vCPU-minutes."]}}